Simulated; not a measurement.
{"step": "Ru(C2H5)Cp(CO)2* → Ru(cyclo[CCHCHCHCH])(C2H5)(CO)2* + H*", "covered_by": "NH*, 6 in the cell, or 3.8 a nm²", "abbreviations": {"Cp": "cyclopentadienyl, C5H5"}, "face": "Ru(0001)", "about": "Part of a network of reactions for the thermal atomic layer deposition of Ru on itself. The slab was cut from the crystal at rev-vdW-DF2's lattice (a = 2.711, c = 4.276 Å), and is 6.4 Å thick, with its lowest 50% of atoms held. In rev-vdW-DF2's tests of this slab with Cl, CO and an adatom, a finer k-mesh than the energies' moved an energy of adsorption by up to 0.01 eV (0.5%), a wider cell (where the site was the same) by 0.01 eV (0.6%), and more held layers by 0.07 eV (3.3%), where the percentages are of those energies' mean size.", "method": "Plane-wave PAW DFT in our DFT code. rev-vdW-DF2 made the structures and vibrations, from starts that learned potentials proposed, and r²SCAN+rVV10, optB88-vdW and RPBE are single points on those structures. optB88-vdW is close kin to rev-vdW-DF2, so their agreement shows little. RPBE has no dispersion, so it binds large fragments too weakly, to the slab and to each other. A star marks what is adsorbed. Energies are electronic, with no zero-point energy unless they say so. PET-MAD ran with D3 dispersion. The slab is Ru100, with its lowest 50 atoms held, in a cell of 1.59 nm² by 25 Å, with a dipole correction. Its k-mesh is 2×2 shifted for structures and 3×3 shifted for energies, which are extrapolated from a Gaussian smearing of 0.2 eV. Each energy had a search for lower electronic states. rev-vdW-DF2's also tested for a magnet, and the other methods have spin only where it found one. In a bond or a structure the slab's atoms are marked (s) and the layer's (l), and z is from the slab's highest atom under the layer alone. Atoms count as bonded within 1.22 times the sum of their covalent radii plus 0.1 Å, and hollows of different stacking aren't told apart. Wavenumbers are with the slab held still, so by the reduced mass the stretch of a bond to one of its atoms is too low, by up to about half where that atom is much the lighter. The layer is held still too, so the stretch of a heavy atom's bond to one of its light atoms can be several times too low. The layer's copies are spectators, and whatever the equation names is added to them. Every structure has that same count, which stay whole on the slab but are arranged anew, and its energy is taken against the layer alone, as its own search arranged it, which needn't be the lowest way. What is added can squeeze the spectators into the rest of a small cell, which can cost more than on a wide face at this coverage. Only a metal atom that is added, bare or in a complex, may bond to spectators, and not if one of its ligands is their like. Any other bond to one counts as another species, and so as another step. Whether such a layer would form, or last at a process's temperature, isn't tested here. Each reactant and product is at its lowest found, in a cell of its own with the whole layer. But Ru(C2H5)Cp(CO)2* was sought by landing the free molecule, so a lower form may lie behind a barrier. A path may pass through such a form, and the values still count from the given one.", "the_layer_alone_in_rev-vdW-DF2": {"copies_by_their_bonds": {"N to 3 Ru": 6}}, "search": "The learned potential PET-MAD began 18 scans and 40 guesses with the bonds half made, tried tops in 64 further arrangements of the spectators, and refined the lowest. DFT tried 3 of its lowest paths, and a lower one may exist. Moves between sites, of the spectators too, are taken to be faster than the step.", "known_errors": ["Against 15 barriers of small molecules on Ru, Rh, Ir and NiAl, derived from measurements (three are those of functionals that match molecular beams, one of them RPBE), the mean absolute error was 0.41 eV (46% of the mean size) in rev-vdW-DF2, 0.50 (55%) in r²SCAN+rVV10, 0.35 (39%) in optB88-vdW and 0.16 (18%) in RPBE. On average rev-vdW-DF2 put the 7 from the gas 0.56 eV (77%) too low, the 5 splittings on the surface 0.29 eV (31%) too low and the 3 recombinations 0.28 eV (22%) too high. In rev-vdW-DF2, 29 differences between them of over 0.2 eV (0.87 on average) were 58% off, and 86% had the right sign. So rev-vdW-DF2 missed our pass mark (0.2 eV and 25%, with differences under 50% off and 85% right in sign). RPBE met it. Trends between faces are barely tested. No measured case had a halogen, a precursor or a large ligand, or was on Mo or a silicide.", "In all 26 whole reactions that were checked against tabulated enthalpies (of metal halides, carbonyls and RuO₄), all four methods put the way from the gaseous precursor to the film too far uphill, by a mean 1.6 to 1.9 eV a molecule (47% to 57% of the mean size). Their spread doesn't show this error, and how it's shared among the steps is unknown.", "That check is of clean faces. Among spectators only two values were checked, water's binding among O on Ru and CO's barrier to burning among O on Rh (with 0.44 of a layer, against the measured 0.5), and the mean absolute error was 0.18 eV (20% of the mean size) in rev-vdW-DF2, 0.33 (37%) in r²SCAN+rVV10, 0.18 (21%) in optB88-vdW and 0.27 (30%) in RPBE. These are too few for a pass.", "A lower arrangement may exist. A fragment that is no step's reactant has seldom had such a start.", "Of 161 random states and tops on covered faces, a search twice as long from another seed found one lower by over 0.1 eV for 29 (18%), by 1.12 eV at most, and only a higher one for 25. It found one for 1 of the 2 that had none.", "In 14 random cases with no spin in the narrower cells, VASP's r²SCAN+rVV10 gave the saddles' heights over their two ends within 0.008 eV of this program's on average (1.0% of their mean size), and 0.04 eV at worst."], "outcome": "The top is a saddle that was converged on DFT's forces, with a negative curvature along its mode. DFT relaxations from its two sides gave the structures before and after it. Those could stop at 0.05 eV/Å, so either may be a shelf and no true minimum.", "top_above_the_reactants_eV": {"covered": {"rev-vdW-DF2": 0.47, "r²SCAN+rVV10": 0.47, "optB88-vdW": 0.65, "RPBE": 0.57, "range": "0.18 eV, 33% of their mean size (0.18 eV without RPBE)"}, "clean": {"rev-vdW-DF2": 0.19, "r²SCAN+rVV10": 0.15, "optB88-vdW": 0.3, "RPBE": 0.49}}, "top_above_the_free_molecule_eV": {"covered": {"rev-vdW-DF2": -1.86, "r²SCAN+rVV10": -2.29, "optB88-vdW": -1.6, "RPBE": 0.87, "range": "3.16 eV, 191% of their mean size (0.69 eV without RPBE)", "signs": "differ, but only by RPBE's"}, "clean": {"rev-vdW-DF2": -2.62, "r²SCAN+rVV10": -3.17, "optB88-vdW": -2.34, "RPBE": 0.15}}, "rise_of_the_top_from_the_clean_face_eV": {"rev-vdW-DF2": 0.76, "r²SCAN+rVV10": 0.88, "optB88-vdW": 0.74, "RPBE": 0.72, "range": "0.16 eV, 21% of their mean size (0.14 eV without RPBE)", "signs": "agree"}, "entrance": "PET-MAD pressed the molecule through the layer onto the slab and lifted it off in several ways, and DFT relaxed only the highest point of the lowest one or two, with the height of its centre held and springs that keep its bonds from stretching far, which can raise it. A point whose layer then moved by over 0.8 Å is passed over, so the easiest way in may be lower. It lay 3.7 Å from the slab, and at -0.41 eV against the free molecule in rev-vdW-DF2. So no clear barrier over the gas was seen, but the potential may hide one further in.", "rates": {"about": "By transition-state theory, at kT/h over the highest in free energy of the top and the two sides, with no tunnelling, diffusion or count of equivalent paths. Where two fragments meet, a constant is per site, and is to be multiplied by both coverages. The adsorbate's atoms vibrate harmonically on a rigid slab, with imaginary modes and those under 50 cm⁻¹ raised to that, which understates the entropy of what is loosely bound. They leave out the layer's own vibrations and the entropy of its arrangements. The products apart have no energy here, so no rise to them is counted.", "°C": [200, 300, 400], "forward": {"rev-vdW-DF2_zero_point_change_to_the_top_eV": -0.17, "rev-vdW-DF2_prefactor_over_the_top_at_300_°C_per_s": "4.1e+12", "log10_rate_constant_per_s": {"rev-vdW-DF2": [9.3, 10.0, 10.4], "r²SCAN+rVV10": [9.4, 10.0, 10.4], "optB88-vdW": [7.5, 8.4, 9.1], "RPBE": [8.3, 9.1, 9.7], "range": [1.9, 1.6, 1.3], "range_without_RPBE": [1.9, 1.6, 1.3]}}, "from_the_gas": {"about": "Of an ideal gas that is trapped at every collision, and then either leaves or takes this step, on 15 sites a nm². It assumes a free way to where the path begins, which may be a ready hole in the layer, so the real chance may be orders of magnitude lower.", "collisions_per_site_and_s_at_10_Pa": [5100.0, 4600.0, 4300.0], "log10_chance_per_collision_if_the_way_in_is_free": {"rev-vdW-DF2": [0.0, 0.0, 0.0], "r²SCAN+rVV10": [0.0, 0.0, 0.0], "optB88-vdW": [0.0, 0.0, 0.0], "RPBE": [-14.8, -13.4, -12.3], "range": [14.8, 13.4, 12.3], "range_without_RPBE": [0.0, 0.0, 0.0]}}}, "in_rev-vdW-DF2": {"apart": {"Ru(C2H5)Cp(CO)2*": "Ru to 2 Ru; C to 3 Ru; O to 1 Ru (×2); C to 2 Ru"}, "along_the_path": {"before": {"eV_against_the_top_on_the_structures_mesh": -0.17, "parting_C17–H18_Å": 1.1, "bonded": "Ru to 3 Ru; C to 2 Ru; O to 1 Ru (×2); C to 3 Ru"}, "top": {"eV_against_the_top_on_the_structures_mesh": 0.0, "parting_C17–H18_Å": 1.42, "bonded": "Ru to 3 Ru; C to 1 Ru; H to 1 Ru; C to 3 Ru (×2); O to 1 Ru (×2)"}, "after": {"eV_against_the_top_on_the_structures_mesh": -0.52, "parting_C17–H18_Å": 2.39, "bonded": "Ru to 3 Ru; C to 1 Ru; H to 3 Ru; C to 3 Ru (×2); O to 1 Ru (×2)"}}, "at_the_top": {"bonds_to_the_slab_Å": {"Ru1–Ru(s)": [2.78, 2.78, 2.87], "C17–Ru(s)": [2.12], "H18–Ru(s)": [1.73], "C19–Ru(s)": [2.12, 2.3, 2.3], "O20–Ru(s)": [2.19], "C21–Ru(s)": [2.19, 2.21, 2.26], "O22–Ru(s)": [2.19]}, "own_bonds_Å": {"Ru1–C2": 2.19, "C2–C5": 1.52, "Ru1–C9": 2.31, "Ru1–C11": 2.24, "C9–C11": 1.42, "Ru1–C13": 2.27, "C11–C13": 1.45, "Ru1–C15": 2.34, "C13–C15": 1.41, "Ru1–C17": 2.35, "C9–C17": 1.45, "C15–C17": 1.45, "Ru1–C19": 2.0, "C19–O20": 1.25, "Ru1–C21": 2.01, "C21–O22": 1.25}, "bader_charge_e": -1.14, "bader_charges_e": {"Ru1": 0.71, "C2": -0.11, "C5": 0.03, "C9": -0.09, "C11": -0.1, "C13": -0.11, "C15": -0.1, "C17": -0.23, "C19": 0.39, "O20": -1.08, "C21": 0.39, "O22": -1.08}, "work_function_eV": {"the_layer_alone": 4.18, "with_it": 3.84}, "wavenumbers_cm-1": "776i 65 68 79 91 133 141 152 163 173 219 244 263 273 291 299 313 329 345 355 380 407 421 458 462 476 555 563 587 655 784 798 815 825 856 878 922 957 979 1011 1026 1045 1102 1151 1162 1210 1270 1330 1353 1372 1391 1402 1415 1424 1446 1450 1595 2911 2969 2975 3013 3063 3063 3125 3143 3165", "to_the_nearest_spectators_Å": ["H3–H(l) 1.76", "H10–N(l) 2.81", "H18–N(l) 3.39"], "structure_Å": "Ru1 0.00 0.00 2.29; C2 1.25 1.00 3.79; H3 1.95 1.63 3.23; H4 0.56 1.70 4.29; C5 2.00 0.15 4.80; H6 2.58 -0.65 4.32; H7 1.33 -0.31 5.55; H8 2.71 0.78 5.36; C9 -2.23 -0.12 2.89; H10 -2.91 0.70 2.65; C11 -1.40 -0.20 4.04; H12 -1.37 0.51 4.86; C13 -0.63 -1.42 3.94; H14 0.07 -1.80 4.68; C15 -1.01 -2.07 2.74; H16 -0.61 -3.02 2.39; C17 -1.97 -1.25 2.03; H18 -3.04 -1.96 1.42; C19 0.04 1.85 1.54; O20 0.08 3.01 2.02; C21 1.71 -0.73 1.54; O22 2.71 -1.31 2.03; Ru(s) -1.06 1.02 -0.07; Ru(s) 0.37 -1.40 -0.08; Ru(s) 1.68 0.98 0.18; Ru(s) -2.36 -1.37 -0.05; Ru(s) 0.32 3.42 -0.12; Ru(s) 3.08 -1.41 -0.13; H(l) 3.36 1.85 2.20; N(l) -5.08 1.69 1.16; N(l) -3.74 -5.26 1.14"}}, "notes": ["In RPBE the reactant lies above the free molecule at this structure, so barriers and rates from that state mean little there."], "run_times": ["a search for a fragment's layers with the learned potential PET-MAD (162 atoms): 2,599 s on 16 vCPUs (AMD EPYC).", "anneals by molecular dynamics, and relaxations with a learned potential, and not DFT (112 atoms): 93 s on one shared H100.", "relaxations with a learned potential, and not DFT (112 atoms): 1 s on one shared H100.", "rev-vdW-DF2 relaxation of a slab in our DFT code, 4 runs (112 atoms): 84 to 139 s each on 16 vCPUs (AMD EPYC).", "rev-vdW-DF2 single point on a slab in our DFT code, with a search for lower electronic states, 4 runs (112 to 134 atoms): 97 to 1,168 s each on 16 vCPUs (AMD EPYC).", "a search for a fragment's poses with the learned potential PET-MAD (122 atoms): 853 s on 16 vCPUs (AMD EPYC).", "a search for a step's saddles with the learned potential PET-MAD, 2 runs (122 to 134 atoms): 487 to 1,031 s each on 16 vCPUs (AMD EPYC).", "a search for a fragment's poses among spectators with the learned potential PET-MAD (134 atoms): 1,417 s on 16 vCPUs (AMD EPYC).", "rev-vdW-DF2 search for a saddle and its ends in our DFT code, with the learned potential PET-MAD choosing the steps (134 atoms): 1,852 s on 16 vCPUs (AMD EPYC).", "r²SCAN+rVV10 single point on a slab in our DFT code, with a search for lower electronic states, 2 runs (112 to 134 atoms): 444 to 498 s each on 16 vCPUs (AMD EPYC).", "optB88-vdW single point on a slab in our DFT code, with a search for lower electronic states, 2 runs (112 to 134 atoms): 148 to 289 s each on 16 vCPUs (AMD EPYC).", "RPBE single point on a slab in our DFT code, with a search for lower electronic states, 2 runs (112 to 134 atoms): 122 to 350 s each on 16 vCPUs (AMD EPYC, Intel Xeon).", "rev-vdW-DF2 force constants of an adsorbate by finite differences in our DFT code, 4 runs (134 atoms): 1,528 to 2,420 s each on 16 vCPUs (AMD EPYC, Intel Xeon)."]}